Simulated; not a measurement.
{"formula": "CuScSnTe3", "space_group": "Pnma", "property": "refractive index and optical absorption", "method": {"name": "r²SCAN+rVV10 by independent particles, moved to HSE06's gap, without excitons, local fields, phonons or spin–orbit coupling", "program": "dft", "known_error": "In our tests on 54 crystals with direct gaps over 1.2 eV, it missed the refractive index measured below the gap by 3% on average, while Abbe numbers were about a quarter too high, and absorption near the edge was often only half the measured."}, "notes": ["If p, d or f levels of Te form a band edge, spin–orbit coupling mixes them, which can brighten a weak or forbidden transition, though not one that parity forbids, and can shrink the spread between polarisations.", "The onsets share the error of HSE06's gap. In our tests on 80 compounds of Cu or Ag, HSE06 missed the measured gap by 0.35 eV on average, and was usually too narrow.", "The remaining notes are on the crystal's structure and ground state.", "r²SCAN+rVV10 puts Cu's and Ag's filled d levels too high, so such a compound's gap is typically 0.6 to 1.1 eV too narrow, and can close.", "With spin–orbit coupling a gap in r²SCAN+rVV10 is usually too narrow, so it needn't be nearer the real one than the gap without."], "caution": "Some of these results are doubtful; see the notes after them.", "structure": {"cell": {"a": 10.769, "b": 4.163, "c": 14.143}, "sites": [["Cu", "4c", 0.2445, 0.25, 0.2237], ["Sc", "4c", 0.0275, 0.25, 0.7413], ["Sn", "4c", 0.288, 0.25, 0.5041], ["Te", "4c", 0.0425, 0.25, 0.1157], ["Te", "4c", 0.27, 0.25, 0.8343], ["Te", "4c", 0.4208, 0.25, 0.104]], "relaxed_in": "r²SCAN+rVV10", "starting_structure": "a calculated one from the Open Quantum Materials Database"}, "values": {"refractive_index_at_long_wavelengths": 3.97, "electronic_permittivity": 15.7, "refractive_index_at_589_nm": 5.88, "refractive_index_at_589_nm_by_polarisation": {"along a": 5.61, "along b": 6.33, "along c": 5.69}, "birefringence_at_long_wavelengths": 0.112, "birefringence_at_589_nm": 0.725, "abbe_number": null, "onset_of_direct_absorption_at_1_per_μm_eV": 1.6, "onset_above_band_gap_eV": 0.74, "onset_of_direct_absorption_at_10_per_μm_eV": 1.88, "direct_absorption_at_589_nm_per_μm": 29, "efficiency_of_an_ideal_solar_cell_0.5_μm_thick_by_direct_absorption_percent": 14.4}, "ground_state": {"method": "r²SCAN+rVV10", "program": "dft", "energy_above_hull_meV_per_atom": 43, "magnetic_order": "none"}, "notes_on_the_results": {"notes": ["Every transition is moved up by 0.47 eV, which makes the least direct gap 1.34 eV, as in HSE06. The band gap in HSE06 is 0.86 eV, and without phonons nothing is absorbed between the two.", "The transition across r²SCAN+rVV10's least direct gap, at Γ, is weak: its Kane energy 2|p|²/m is 0.18 eV, as a mean over polarisations (0.00 along a, 0.54 along b and 0.00 along c). The first transition at that point whose mean Kane energy is 1 eV or more lies 0.58 eV higher.", "Some polarisation reaches 1 per μm at 1.47 eV, and at 1.64 eV all of them do, a spread of 0.17 eV. By axis, it is first reached at 1.64 eV along a, 1.47 eV along b and 1.61 eV along c.", "Up to 8 eV, the mean ε₂, smoothed by 0.1 eV, has a peak of 28 at 2.9 eV.", "Light of 589 nm lies above the direct gap, so the index there is the real part of a complex one, which we haven't tested and which can change fast with the wavelength. The mean index doesn't rise from 656 nm to 486, where it is 5.43 and 5.08, so it has no Abbe number.", "Sunlight (AM1.5G) offers 52.1 mA/cm² above the band gap of 0.86 eV, of which a film 500 nm thick on a mirror, with no reflection at its front, absorbs 28.0 by direct transitions. With only the radiative loss of a perfect absorber with that gap, a film's efficiency would be 14.4%. With so indirect a gap a real film also absorbs with a phonon's help, as silicon does, and could be far more efficient.", "Spin–orbit coupling, which is left out, narrows the least direct gap by 0.22 eV, and may move the onsets by as much.", "The remaining notes are on the crystal's structure and ground state.", "The ground state's band edges weren't searched for again with spin–orbit coupling, so its gap with that may be too wide."]}, "run_times": {"this_property": ["HSE06 single point with band energies (24 atoms, 24 k-points, bands at 8 k-points): 90 s on 32 vCPUs (Intel Xeon).", "HSE06 single point (24 atoms, 24 k-points): 81 s on 32 vCPUs (Intel Xeon).", "r²SCAN+rVV10 single point with independent-particle optics (24 atoms, 60 k-points, 30-point k-mesh for the optics, 318 bands, k·p interpolation between the k-points): 90 s on 16 vCPUs (Intel Xeon).", "r²SCAN+rVV10 single point with independent-particle optics (24 atoms, 60 k-points, 1 k-point for the optics, 57 empty bands): 54 s on 16 vCPUs (Intel Xeon).", "Together these used 2.2 vCPU-hours."]}}